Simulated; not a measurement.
{"formula": "C18H18GeSn", "space_group": "P-1", "property": "Bader charges", "method": {"name": "r²SCAN+rVV10, with Bader's analysis of the density", "program": "our DFT code", "known_error": "In our tests on over 100 crystals, our DFT code's and VASP's mean charges of an element differed by 0.01 e in the median, and by about 0.3 e at most, in perchlorates, where our DFT code's match a calculation with all the electrons."}, "notes": ["Sites are numbered by element in the order of the structure's list, and are given only where an element's atoms differ by 0.05 e or more.", "A Bader charge is not an oxidation state: in a salt it's usually smaller, and in an alloy it also counts how the atoms share the space.", "Our own script averages the atoms' charges, and gives any maximum of the density on a bond between two like atoms of a non-metal or metalloid to those atoms.", "The values leave out spin–orbit coupling.", "The remaining notes are on the crystal's structure and ground state.", "In a crystal of molecules, the gap in r²SCAN+rVV10 was typically 35 to 45% narrower than by G₀W₀ in our tests."], "values": {"mean_charges_e": {"Sn": 1.33, "Ge": 0.84, "C": -0.11, "H": -0.01}, "charges_of_unlike_sites_e": {"C1": -0.39, "C2": -0.05, "C3": -0.04, "C4": -0.05, "C5": -0.06, "C6": -0.05, "C7": -0.39, "C8": -0.38, "C9": -0.05, "C10": -0.05, "C11": -0.05, "C12": -0.05, "C13": -0.05, "C14": -0.05, "C15": -0.05, "C16": -0.05, "C17": -0.05, "C18": -0.04, "H1": 0.05, "H2": 0.06, "H3": 0.03, "H4": 0.03, "H5": 0.05, "H6": 0.07, "H7": -0.34, "H8": -0.3, "H9": 0.04, "H10": 0.05, "H11": 0.04, "H12": 0.06, "H13": 0.04, "H14": 0.04, "H15": 0.05, "H16": -0.32, "H17": 0.04, "H18": 0.06}, "mean_basin_volumes_Å3": {"Sn": 21.4, "Ge": 20.8, "C": 11.9, "H": 7.5}}, "structure": {"cell": {"a": 9.561, "b": 9.624, "c": 10.411, "alpha": 73.12, "beta": 64.61, "gamma": 73.88}, "sites": [["Sn", "2i", 0.1544, 0.2055, 0.074], ["Ge", "2i", 0.2813, 0.3894, 0.111], ["C", "2i", 0.0949, 0.7198, 0.8314], ["C", "2i", 0.0907, 0.221, 0.8036], ["C", "2i", 0.1238, 0.2129, 0.6617], ["C", "2i", 0.1545, 0.5869, 0.7819], ["C", "2i", 0.1808, 0.9819, 0.3455], ["C", "2i", 0.201, 0.8046, 0.8154], ["C", "2i", 0.2103, 0.1828, 0.8575], ["C", "2i", 0.2136, 0.9931, 0.1987], ["C", "2i", 0.2132, 0.8468, 0.4322], ["C", "2i", 0.2817, 0.8658, 0.1399], ["C", "2i", 0.2797, 0.7206, 0.3725], ["C", "2i", 0.2779, 0.1673, 0.572], ["C", "2i", 0.3144, 0.7304, 0.2264], ["C", "2i", 0.3161, 0.5393, 0.7175], ["C", "2i", 0.3623, 0.757, 0.7517], ["C", "2i", 0.3644, 0.1354, 0.7666], ["C", "2i", 0.3979, 0.1285, 0.6244], ["C", "2i", 0.4199, 0.6248, 0.7023], ["H", "2i", 0.0301, 0.7421, 0.128], ["H", "2i", 0.0292, 0.2422, 0.6221], ["H", "2i", 0.0754, 0.5185, 0.7925], ["H", "2i", 0.1273, 0.079, 0.3944], ["H", "2i", 0.1589, 0.9094, 0.8509], ["H", "2i", 0.1872, 0.8398, 0.5458], ["H", "2i", 0.2201, 0.3823, 0.275], ["H", "2i", 0.2382, 0.5491, 0.0408], ["H", "2i", 0.3089, 0.8709, 0.0261], ["H", "2i", 0.3045, 0.6155, 0.4404], ["H", "2i", 0.3045, 0.1619, 0.4611], ["H", "2i", 0.3601, 0.4357, 0.6797], ["H", "2i", 0.3677, 0.6324, 0.1794], ["H", "2i", 0.4428, 0.8242, 0.7399], ["H", "2i", 0.4602, 0.1057, 0.8047], ["H", "2i", 0.4598, 0.3485, 0.0589], ["H", "2i", 0.4541, 0.4103, 0.3487], ["H", "2i", 0.4818, 0.9057, 0.4459]], "relaxed_in": "r²SCAN+rVV10", "starting_structure": "a measured one from the Crystallography Open Database"}, "ground_state": {"method": "r²SCAN+rVV10", "program": "our DFT code", "energy_above_hull_meV_per_atom": 218, "magnetic_order": "none"}, "notes_on_the_results": {"notes": ["The basins leave out 4% of the cell, where the density is under 0.001 electrons per bohr³."]}, "run_times": {"this_property": ["Our DFT code, r²SCAN+rVV10 single point with Bader charges (76 atoms, 48 k-points): 69 s on 16 vCPUs (Intel Xeon)."]}}